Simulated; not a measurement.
{"film": "amorphous SiO₂ of low density", "guest": "Sn", "method": "Plane-wave PAW DFT in our DFT code, at Γ, in fixed periodic cells with one added atom of the guest. Many starts were proposed by a learned potential, and r²SCAN found every structure here, with a cutoff of 330 eV, coarse grids and a held total spin. Energies are single points at those structures, with a free spin and the program's search for lower electronic states, in r²SCAN, r²SCAN+rVV10 and PBEsol at 570 eV, and in HSE06 and DD-PBE0 at 510 eV. (The cutoffs are smooth, and the program's warnings quote their upper ends, 10% higher.) Another method may prefer another site, spin or path than r²SCAN's. DD-PBE0 is PBE0 with 1/ε∞ of exact exchange, here 0.51. A full shell with a wide gap was tested for a magnetic state only in r²SCAN. There is no spin–orbit coupling, and no thermal or zero-point term. A cell's highest filled and lowest empty Kohn–Sham levels are given where they lie at the guest, shifted for its images, which can put them outside the gap.", "cells": "The film is modelled by 5 periodic cells, with no surface, which were chosen from 12 for a low energy and a wide gap. Each was built from chosen groups, with no dangling bond, by Wooten, Winer and Weaire's bond switching on our own rough springs, at a chosen 1.8 g/cm³, so its chemistry is assumed, and a deposited film has more defects. The learned potential PET-MAD-S 1.6 then relaxed each, with or without a brief anneal, and kept whichever of 60 or more local disturbances lowered it, and r²SCAN+rVV10 relaxed it to zero stress. This record uses 2 of them.", "check_against_measurements": "We found no measured energy of solution or charge level to check these against. Ten ions' bonds in silica, two silicate glasses and As₂Se₃ were a mean of 3.7% from those in X-ray absorption, and mostly too long, which missed our mark of 3%. The measured ions have compensating charges nearby, which these lack, and six are in a glass of another composition.", "known_errors": "Cells scatter by a median 0.14 eV, and in 10 trials another seed's first search moved the stablest energy by a mean of 0.15 eV (each about 6% of a typical one), and at worst by 0.65 eV. In cells four times as large, 9 energies at charge +1 moved by a mean of 0.02 eV (about 1%), 16 at +2 by 0.10 eV (2%), and 10 at higher charges by 0.25 eV (5%), and at worst by 0.53 eV. About a tenth of charged sites have a potential that is centred away from the guest, and can be further off. VASP's r²SCAN, at the same structures, differed from 21 energies of solution by a mean of 0.04 eV (1.5%). A search twice as hard found a site over 0.1 eV lower for 16 of 81 charges, and ended that much higher for 3. Real films have rarer and deeper sites, and other defects, than a few small cells do, and their density may differ.", "film_alone": {"atoms_in_a_cell": {"Si": 36, "O": 72}, "density_g_per_cm3": 1.97, "r²SCAN_permittivity_at_Γ_as_a_median_of_three_cells": {"static": 3.31, "optical": 1.98}, "gap_at_Γ_eV": {"r²SCAN": 6.48, "r²SCAN+rVV10": 6.36, "PBEsol": 5.73, "HSE06": 7.53, "DD-PBE0": 10.99}}, "definitions": "An energy of solution is that of moving one atom from its own crystal (white (β) Sn, relaxed in each semilocal method on a dense mesh), or from the vacuum, to the lowest site found in a cell. Any electrons go to or from the middle of that method's gap. A real contact sets another Fermi level, and each eV higher adds the charge × 1 eV, so a negative energy needn't mean that the metal dissolves. A charge is the whole cell's, and needn't be the guest's oxidation state. Its images are corrected by Kumagai and Oba's scheme. Charges from 0 to +2 were tried. A learned potential relaxed over 100 starts in a cell, in its voids and its bonds, and at each charge r²SCAN relaxed the lowest few and some others. The guest replaces no atom, so a slow reaction with the film could end lower. A charge has values only if r²SCAN leaves no loose electron, hole or spin in the film in at least half of the cells, though the film's own bonds may take up or give a pair of electrons. A level under 0 or over the gap lies in a band. Two of the film's atoms count as bonded up to 0.33 Å over their covalent radii's sum, unless both are Si, Ge, B or P and they share two or more N, O or C neighbours. A bond is listed as broken or made only if their distance also changes by over 0.5 Å, and a metal's contacts with metals, Si or Ge aren't listed.", "stablest_charge_at_mid-gap": {"r²SCAN": "+1", "r²SCAN+rVV10": "+1", "PBEsol": "+1", "HSE06": "+1", "DD-PBE0": "+1"}, "its_mean_energy_of_solution_eV": {"from_its_crystal": {"r²SCAN": 2.17, "r²SCAN+rVV10": 2.08, "PBEsol": 2.37}, "from_the_free_atom": {"r²SCAN": -0.95, "r²SCAN+rVV10": -1.31, "PBEsol": -1.2, "HSE06": -1.09, "DD-PBE0": -1.42}}, "references'_moments_μB": {"the_free_atom": 2.0}, "mean_charge_levels_over_the_valence_edge_eV": {"r²SCAN": {"+2/+1": 2.06, "+1/0": 3.59}, "r²SCAN+rVV10": {"+2/+1": 2.11, "+1/0": 3.58}, "PBEsol": {"+2/+1": 1.99, "+1/0": 3.09}, "HSE06": {"+2/+1": 2.84, "+1/0": 4.49}, "DD-PBE0": {"+2/+1": 4.9, "+1/0": 6.75}}, "methods_agree_on": {"the_stablest_charge": true, "the_sign_from_its_crystal": true, "the_sign_from_the_free_atom": true}, "by_charge": {"0": {"mean_from_its_crystal_eV": {"r²SCAN": 2.53, "r²SCAN+rVV10": 2.47, "PBEsol": 2.6}, "mean_from_the_free_atom_eV": {"r²SCAN": -0.6, "r²SCAN+rVV10": -0.91, "PBEsol": -0.97, "HSE06": -0.36, "DD-PBE0": -0.16}, "r²SCAN_lowest_sites": {"cell 1": {"from_its_crystal_eV": 2.44, "film's_bonds_changed": {"broken": {"Si–O": 1}}, "neighbours_Å": "O 2.02, Si 2.70", "guest's_Bader_charge_e": 1.06, "cell's_moment_μB": 0, "highest_filled_level": {"over_the_film's_valence_edge_eV": 2.57, "share_on_the_guest": 0.39}, "lowest_empty_level": {"over_the_film's_valence_edge_eV": 5.1, "share_on_the_guest": 0.61}, "atoms_within_3.6_Å_of_the_guest_xyz": "O 0.05 1.83 0.85; Si -0.54 -0.82 2.51; O -2.81 0.37 -0.52; O -0.38 -3.04 -0.85; O -1.91 -1.42 -2.18; O 0.65 0.09 3.17; Si -1.01 2.78 1.53; O -0.04 -2.38 2.65; O -2.53 2.14 1.40"}, "cell 2": {"from_its_crystal_eV": 2.62, "film's_bonds_changed": {"broken": {"Si–O": 1}}, "neighbours_Å": "O 2.02, Si 2.66", "guest's_Bader_charge_e": 1.01, "cell's_moment_μB": 0, "highest_filled_level": {"over_the_film's_valence_edge_eV": 2.69, "share_on_the_guest": 0.4}, "lowest_empty_level": {"over_the_film's_valence_edge_eV": 5.2, "share_on_the_guest": 0.59}, "atoms_within_3.6_Å_of_the_guest_xyz": "O 1.53 -0.05 -1.32; Si 2.15 1.00 1.22; O 0.27 -2.66 0.53; O -0.77 1.39 2.84; O 2.30 2.52 0.53; Si 2.17 -0.08 -2.76; Si -0.55 -3.48 -0.66"}}}, "+1": {"mean_from_its_crystal_eV": {"r²SCAN": 2.17, "r²SCAN+rVV10": 2.08, "PBEsol": 2.37}, "mean_from_the_free_atom_eV": {"r²SCAN": -0.95, "r²SCAN+rVV10": -1.31, "PBEsol": -1.2, "HSE06": -1.09, "DD-PBE0": -1.42}, "r²SCAN_lowest_sites": {"cell 1": {"from_its_crystal_eV": 2.12, "charge_correction_in_that_eV": 0.43, "film's_bonds_changed": "none", "neighbours_Å": "O 2.53, O 2.60", "guest's_Bader_charge_e": 0.86, "cell's_moment_μB": 1.0, "guest's_Hirshfeld_moment_μB": 0.85, "highest_filled_level": {"over_the_film's_valence_edge_eV": 2.42, "share_on_the_guest": 0.8}, "lowest_empty_level": {"over_the_film's_valence_edge_eV": 3.9, "share_on_the_guest": 0.63}, "atoms_within_3.6_Å_of_the_guest_xyz": "O -2.31 0.66 -0.81; O -1.61 1.48 1.41; O 1.68 -0.37 2.29; O 1.72 -1.66 -1.76; O 2.08 -2.34 0.69; Si -2.99 1.28 0.55; O 0.47 1.81 2.95"}, "cell 2": {"from_its_crystal_eV": 2.23, "charge_correction_in_that_eV": 0.43, "film's_bonds_changed": "none", "neighbours_Å": "O 2.49, O 2.64", "guest's_Bader_charge_e": 0.88, "cell's_moment_μB": 1.0, "guest's_Hirshfeld_moment_μB": 0.84, "highest_filled_level": {"over_the_film's_valence_edge_eV": 2.3, "share_on_the_guest": 0.79}, "lowest_empty_level": {"over_the_film's_valence_edge_eV": 3.82, "share_on_the_guest": 0.65}, "atoms_within_3.6_Å_of_the_guest_xyz": "O 2.11 1.16 0.62; O -1.21 2.31 0.42; O 1.33 -2.86 -0.40; O -1.25 -2.73 -1.08; O 0.97 3.00 -0.79; O -2.63 0.85 1.97; Si 2.88 0.58 1.97; Si 2.29 2.74 0.10; Si -0.52 3.51 -0.47"}}}, "+2": {"mean_from_its_crystal_eV": {"r²SCAN": 3.35, "r²SCAN+rVV10": 3.15, "PBEsol": 3.24}, "mean_from_the_free_atom_eV": {"r²SCAN": 0.22, "r²SCAN+rVV10": -0.24, "PBEsol": -0.32, "HSE06": -0.17, "DD-PBE0": -0.83}, "r²SCAN_lowest_sites": {"cell 1": {"from_its_crystal_eV": 3.26, "charge_correction_in_that_eV": 1.73, "film's_bonds_changed": "none", "neighbours_Å": "O 2.30, O 2.36, O 2.49, O 2.57", "guest's_Bader_charge_e": 1.57, "cell's_moment_μB": 0, "lowest_empty_level": {"over_the_film's_valence_edge_eV": 2.67, "share_on_the_guest": 0.61}, "atoms_within_3.6_Å_of_the_guest_xyz": "O 1.32 0.62 1.77; O 1.35 -1.25 -1.47; O 1.60 1.85 -0.42; O 0.79 -2.35 0.70; Si 2.13 1.96 1.14; Si 1.71 -2.66 -0.64; O -1.45 -2.27 1.91; O -1.16 2.88 1.58; O -0.26 -0.58 3.51; Si 1.24 -1.08 -3.17; O -2.63 -0.05 2.43"}, "cell 2": {"from_its_crystal_eV": 3.44, "charge_correction_in_that_eV": 1.76, "film's_bonds_changed": "none", "neighbours_Å": "O 2.34, O 2.34, O 2.38, O 2.58", "guest's_Bader_charge_e": 1.56, "cell's_moment_μB": 0, "lowest_empty_level": {"over_the_film's_valence_edge_eV": 2.73, "share_on_the_guest": 0.56}, "atoms_within_3.6_Å_of_the_guest_xyz": "O 1.35 -0.94 -1.66; O 0.55 2.26 -0.25; O 2.34 0.03 0.45; O -1.87 -0.08 -1.78; O -1.97 2.00 0.44; Si 2.82 -0.89 -0.88; O -3.11 -0.32 0.48; Si -0.78 3.10 0.42; Si -2.96 -1.01 -0.94; O -2.15 -2.38 -0.69; Si -2.95 1.02 1.34; O -2.14 0.70 2.68"}}}}, "doubts": ["The cells are too small for a higher charge, which may be stabler."], "run_times": ["the guest's starting places, by geometry alone, 2 runs: 7 to 11 s each on 4 vCPUs (AMD EPYC 9755).", "relaxations with a learned potential, and not DFT, 12 runs (109 atoms): 6 to 21 s each on one shared H100.", "relaxations at each charge, in r²SCAN at the searches' cutoff, in our DFT code, 2 runs (109 atoms): 85 to 86 s each on one H100.", "single points in r²SCAN, then r²SCAN+rVV10, then PBEsol, with the search for lower states, in our DFT code, 8 runs (108 to 109 atoms): 68 to 282 s each on 8 vCPUs (AMD EPYC, AMD EPYC 9755, Intel Xeon).", "single points in HSE06, then DD-PBE0, with the search for lower states, in our DFT code, 2 runs (108 atoms): 13 to 14 s each on one H200.", "single points in HSE06, then DD-PBE0, with the search for lower states, in our DFT code, 6 runs (109 atoms): 239 to 1,023 s each on 16 vCPUs (AMD EPYC 9755, Intel Xeon 6975P-C).", "relaxations of the film with the guest taken out, in r²SCAN at the searches' cutoff, in our DFT code, 2 runs (108 atoms): 173 to 192 s each on 4 vCPUs (AMD EPYC 9755).", "the free atom in r²SCAN, in our DFT code (1 atoms): 185 s on 8 vCPUs (AMD EPYC).", "the free atom in r²SCAN+rVV10, in our DFT code (1 atoms): 380 s on 8 vCPUs (AMD EPYC).", "the free atom in PBEsol, in our DFT code (1 atoms): 100 s on 8 vCPUs (AMD EPYC).", "the free atom in HSE06, in our DFT code (1 atoms): 107 s on 8 vCPUs (AMD EPYC).", "the free atom in DD-PBE0, in our DFT code (1 atoms): 99 s on 8 vCPUs (AMD EPYC 9755).", "the guest's own crystal, relaxed in r²SCAN, in our DFT code (4 atoms): 27 s on 8 vCPUs (AMD EPYC).", "the guest's own crystal, relaxed in r²SCAN+rVV10, in our DFT code (4 atoms): 42 s on 8 vCPUs (AMD EPYC).", "the guest's own crystal, relaxed in PBEsol, in our DFT code (4 atoms): 17 s on 8 vCPUs (AMD EPYC)."]}